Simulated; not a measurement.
{"formula": "Ti4Ni3", "space_group": "R-3", "property": "relaxed structure and formation energy", "method": {"name": "r²SCAN", "program": "dft", "known_error": "On alloys and other crystals with few anions or none in our tests, it missed measured formation enthalpies by 0.05 eV per atom and volumes by 1.5% on average. Its competing phases and elements may have used any of our builds. Put on one zero, their energies agreed within 0.13 meV per atom in nine of ten, but about one magnetic run in fifty ended in another state."}, "notes": ["A learned potential took the relaxation's first steps, and DFT finished it. No distortion of lower symmetry was looked for, except any that an order of spins or orbitals brings, so the crystal may be unstable against one.", "The hull is built from a list of measured and predicted phases of these elements, in the same method. Most of those were relaxed by a learned potential and then loosely by DFT, which in a few left the potential's cell as it was.", "In our tests the cohesive energies of 22 transition metals missed by 0.4 eV per atom on average, and a compound carries its elements' errors in proportion.", "The states at the Fermi level are averaged over about 0.1 eV.", "A label such as Ti1 counts that element's sites, in the structure's order.", "The formation energy is relative to ω-Ti (lower in r²SCAN than its usual form) and ferromagnetic fcc Ni.", "Our list of phases has no other structure of this formula, so none was compared.", "r²SCAN can give a metal moments that are too large, or that the real one lacks, and can choose the wrong order."], "values": {"formation_energy_eV_per_atom": -0.267, "energy_above_hull_meV_per_atom": 82, "cohesive_energy_eV_per_atom": 4.94, "band_gap_eV": 0.0, "states_at_fermi_level_per_eV_per_atom": 0.79, "unenhanced_sommerfeld_coefficient_mJ_per_K2_per_mol_of_atoms": 1.87, "density_g_per_cm3": 6.31, "volume_Å3_per_atom": 13.81, "magnetic_order": "antiferromagnetic", "kind_of_order_is_decided_in_this_method": true, "net_moment_μB_per_formula_unit": 0.0, "dimensions_of_bonding": 3, "is_polar": false, "nearest_neighbours_Å": {"Ti–Ni": 2.47, "Ti–Ti": 2.58}, "neighbours": {"Ti1": "8 Ti (2 at 2.58 and 6 at 2.69 Å) and 6 Ni at 3.01 Å", "Ti2": "8 Ti (2 at 2.58 and 6 at 2.87 Å) and 6 Ni at 2.89 Å", "Ti3": "7 Ni at 2.47 to 2.82 Å and 7 Ti at 2.69 to 3.29 Å", "Ni": "9 Ti at 2.47 to 3.01 Å and 3 Ni (1 at 2.65 and 2 at 2.81 Å) [distorted anticuboctahedron]"}, "lowest_mixture_of_other_formulas": [{"formula": "TiNi", "space_group": "Cmcm", "share_of_atoms": 0.571, "formation_energy_eV_per_atom": -0.4, "structure_is_from": "the Materials Project"}, {"formula": "Ti2Ni", "space_group": "Fd-3m", "share_of_atoms": 0.429, "formation_energy_eV_per_atom": -0.28, "structure_is_from": "the Materials Project"}], "energy_above_that_mixture_meV_per_atom": 82}, "structure": {"cell": {"a": 11.403, "c": 5.152}, "sites": [["Ti", "3a", 0, 0, 0], ["Ti", "3b", 0, 0, 0.5], ["Ti", "18f", 0.0457, 0.2345, 0.2129], ["Ni", "18f", 0.0483, 0.2531, 0.7224]], "relaxed_in": "r²SCAN", "before_relaxation": {"source": "a calculated one from the Alexandria database", "space_group": "R-3", "cell": {"a": 11.407, "c": 5.237}, "sites": [["Ti", "3a", 0, 0, 0], ["Ti", "3b", 0, 0, 0.5], ["Ti", "18f", 0.0498, 0.2403, 0.189], ["Ni", "18f", 0.0513, 0.2477, 0.7067]]}}, "run_times": {"relaxation_and_ground_state": ["The learned potential PET-OMat, first guess at the structure, which DFT may not use (14 atoms): 12 s on 4 vCPUs (AMD EPYC).", "r²SCAN single point (14 atoms, 54 k-points, spin-polarised): 2.6 min on 4 vCPUs (AMD EPYC 9R45).", "r²SCAN relaxation (14 atoms, 250 k-points, spin-polarised, 8 steps): 5 s on one H100 GPU.", "r²SCAN relaxation (28 atoms, 100 k-points, spin-polarised, 7 steps): 2.2 min on 16 vCPUs (AMD EPYC).", "r²SCAN single point (14 atoms, 175 k-points, light settings): 13 s on 4 vCPUs (AMD EPYC).", "r²SCAN single point, 14 runs (spin-polarised): from 8 s (14 atoms, 175 k-points, light settings) to 9.7 min (28 atoms, 320 k-points) on 16 vCPUs, summing to 21 min.", "r²SCAN single point with band energies (28 atoms, 320 k-points, bands at 157 k-points, spin-polarised): 2.9 min on 16 vCPUs (AMD EPYC).", "r²SCAN single point with band energies (28 atoms, 320 k-points, bands at 156 k-points, spin-polarised): 9 s on one H100 GPU.", "Together these used 7.3 vCPU-hours and 14 s of an H100."]}}